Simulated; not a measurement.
{"formula": "KTl2SeF", "space_group": "P2_1/m", "property": "spin–orbit splittings at the band edges", "method": {"name": "r²SCAN with spin–orbit coupling", "program": "dft", "known_error": "In our tests on 11 semiconductors with no atom heavier than tellurium, r²SCAN's split-off energies were typically 5% under the measured ones (in Carrier and Wei, arXiv:cond-mat/0403409), while its gaps are usually too narrow, and its spin splittings have had only one test against measurement (Sakano et al., arXiv:1205.3005)."}, "notes": ["The bands, and so the gap, were made self-consistent with spin–orbit coupling, with no atom moved.", "The crystal has an inversion, which with time reversal keeps every level twofold, so no band's spins are split.", "Coordinates of k are in the reciprocal axes of the conventional cell.", "The remaining notes are on the crystal's structure and ground state.", "Without spin–orbit coupling, the gap in r²SCAN+rVV10 of a halide of Tl or Pb is typically about 10% too narrow."], "structure": {"cell": {"a": 7.035, "b": 4.109, "c": 9.529, "beta": 89.17}, "sites": [["K", "2e", 0.2149, 0.25, 0.4789], ["Tl", "2e", 0.1306, 0.25, 0.8632], ["Tl", "2e", 0.6425, 0.25, 0.854], ["Se", "2e", 0.6098, 0.25, 0.2727], ["F", "2e", 0.9143, 0.25, 0.6535]], "relaxed_in": "r²SCAN+rVV10", "starting_structure": "a calculated one from the Alexandria database"}, "values": {"r²SCAN_gap_without_the_coupling_eV": 1.37, "r²SCAN_gap_with_the_coupling_eV": 1.26, "valence_top_at": "near k = (0.15, 0, −0.17)", "conduction_bottom_at": "near k = (0, 0.35, 0.5)", "valence_spin_splitting_meV": 0, "valence_spin_splitting_coefficient_α_eV_Å": 0, "conduction_spin_splitting_meV": 0, "conduction_spin_splitting_coefficient_α_eV_Å": 0}, "ground_state": {"method": "r²SCAN+rVV10", "program": "dft", "energy_above_hull_meV_per_atom": 87, "magnetic_order": "none"}, "notes_on_the_results": {"notes": ["Without the coupling, neither edge is a threefold level that lies clear of the other bands, so no split-off energy is given."]}, "run_times": {"this_property": ["r²SCAN single point, 2 runs (10 atoms): 11 s (36 k-points) and 27 s (144 k-points) on 4 vCPUs (Intel Xeon).", "r²SCAN single point with band energies, 2 runs (10 atoms, 36 k-points): 9 s (bands at 76 k-points) and 15 s (bands at 86 k-points) on 16 vCPUs (Intel Xeon).", "r²SCAN single point with band energies (10 atoms, 36 k-points, bands at 56 k-points): 30 s on 4 vCPUs (Intel Xeon).", "r²SCAN+SOC single point with band energies (10 atoms, 36 k-points, with a search for the band edges over many further k-points): 20 s on 16 vCPUs (Intel Xeon).", "Together these used 16 vCPU-minutes."]}}